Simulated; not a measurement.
{"formula": "CoRh8", "space_group": "I4/mmm", "property": "magnetic moments under pressure", "method": {"name": "r²SCAN, from cells of slightly less and more volume with the shape and atoms relaxed, at 0 K", "program": "dft", "known_error": "In our tests of r²SCAN on three strongly magnetic metals, the net moment's fall with pressure was within 12% of the measured one in two of them, but three times too small in YFe₂, and in 29 crystals whose d ln m/d ln V was 1 or more, another meta-GGA found no magnetic order in half, and typically differed by a factor of two in the rest."}, "notes": ["The remaining notes are on the crystal's structure and ground state.", "r²SCAN puts the magnetic metals Cr, Fe and Co too low in energy beside many of their compounds, so one that has been made can seem unstable, most of all where that element is among its competing phases.", "r²SCAN can give a metal moments that are too large, or that the real one lacks, and can choose the wrong order."], "structure": {"cell": {"a": 8.015, "c": 3.78}, "sites": [["Co", "2a", 0, 0, 0], ["Rh", "8h", 0.3358, 0.3358, 0], ["Rh", "8i", 0.3313, 0, 0]], "relaxed_in": "r²SCAN", "starting_structure": "a calculated one from the Open Quantum Materials Database"}, "values": {"log_moment_slope_with_log_volume": 2.5, "hydrostatic_bulk_modulus_GPa": 266}, "ground_state": {"method": "r²SCAN", "program": "dft", "energy_above_hull_meV_per_atom": 36, "magnetic_order": "antiferromagnetic"}, "notes_on_the_results": {"notes": ["With 2% less and more volume (steps of 0.02 in ln V), and the shape and atoms relaxed, in the same magnetic order, the pressure changes by +5.59 and −5.04 GPa, which is a bulk modulus of 266 GPa. Each 1% of volume changes a by 0.33% and c by 0.33%.", "The integral of the spin density's size, which is 0.49 μB per atom, changes by −4.83% when squeezed and by +5.18% when stretched, so d ln m/d ln V is 2.50."]}, "run_times": {"this_property": ["r²SCAN relaxation in a fixed cell, 6 runs (18 atoms, 324 k-points, spin-polarised): from 53 s (1 step) to 1.9 min (3 steps) on 16 vCPUs (Intel Xeon), summing to 8.7 min."]}}